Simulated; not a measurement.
{"material": "amorphous Si₅₉Al₄₁ oxynitride with 49% N", "nominal_atomic_percent": {"Al": 16.79, "N": 28.93, "O": 30.11, "Si": 24.16}, "how_its_cells_were_made": "The learned potential PET-MAD-S 1.6 cooled 6 melts of about 100 atoms (starting temperature 3700 to 4100 K) at 82 to 91 K/ps, with its pressure corrected to DFT's, to 45% of their starting temperature, and then to 300 K in a few ps. VASP, in r²SCAN+rVV10 without spin, then relaxed each glass's atoms and volume at 0 K. Springs kept the hot anions from pairing. So fast a quench leaves more disorder than a real glass has, and the composition may really crystallise or unmix.", "cell": "Number 5 of 6. One cell's values scatter about the glass's.", "atoms_in_the_cell": {"Al": 17, "N": 29, "O": 30, "Si": 24}, "structure": {"method": "A learned potential's quench, last relaxed in r²SCAN+rVV10 by our DFT code.", "cubic_cell_side_angstrom": 10.253, "positions_angstrom": {"Al": [[6.54, 3.6, 7.4], [8.76, 8.77, 10.18], [4.87, 10.19, 5.08], [2.31, 5.51, 0.8], [3.8, 8.72, 7.71], [3.11, 3.83, 2.98], [0.31, 0.69, 9.75], [9.56, 2.08, 6.91], [0.91, 1.4, 2.17], [3.18, 3.66, 9.0], [1.18, 8.43, 8.63], [2.13, 1.19, 7.52], [7.96, 0.93, 1.59], [8.42, 4.14, 8.99], [6.76, 9.33, 6.69], [3.44, 0.17, 10.18], [3.02, 10.24, 2.91]], "N": [[1.27, 4.29, 1.91], [9.16, 3.72, 0.29], [5.64, 6.52, 9.15], [5.32, 6.43, 3.73], [3.02, 8.39, 2.39], [7.8, 7.38, 3.08], [4.23, 7.14, 6.76], [5.32, 2.49, 6.79], [5.03, 10.04, 6.93], [1.61, 9.57, 10.08], [8.14, 2.63, 7.98], [5.3, 7.36, 1.43], [8.68, 0.49, 10.11], [1.34, 5.97, 6.18], [2.82, 1.98, 5.99], [4.08, 4.1, 4.67], [2.14, 9.55, 7.22], [4.39, 9.04, 9.45], [6.74, 5.16, 1.34], [5.0, 1.46, 4.11], [3.47, 1.65, 8.81], [0.66, 0.79, 5.17], [8.66, 2.13, 5.19], [1.04, 3.78, 4.56], [1.04, 1.95, 0.49], [2.31, 1.92, 3.22], [9.61, 8.14, 8.68], [8.95, 4.08, 3.03], [0.15, 6.4, 3.61]], "O": [[9.8, 8.45, 1.5], [7.16, 9.88, 2.43], [1.54, 7.05, 0.69], [7.94, 0.08, 7.44], [6.78, 4.15, 4.5], [3.18, 9.75, 4.68], [3.27, 4.67, 7.59], [0.5, 3.4, 7.18], [9.27, 7.32, 6.09], [1.06, 8.42, 4.92], [8.55, 5.64, 8.14], [4.41, 3.21, 2.02], [1.64, 4.35, 9.71], [8.76, 9.59, 4.48], [6.52, 4.11, 9.14], [0.4, 1.12, 8.04], [6.64, 2.02, 1.76], [4.08, 4.67, 10.21], [4.17, 0.63, 1.59], [9.18, 6.03, 1.28], [6.34, 9.11, 4.89], [7.09, 8.49, 10.13], [1.31, 9.97, 2.33], [6.03, 5.21, 6.55], [3.25, 5.65, 2.34], [2.31, 7.13, 8.38], [7.04, 7.63, 7.23], [9.42, 1.22, 2.74], [6.14, 1.18, 9.06], [9.13, 4.69, 5.64]], "Si": [[0.37, 7.02, 5.21], [7.74, 1.08, 8.73], [4.33, 2.57, 5.38], [0.61, 3.54, 0.49], [5.68, 5.13, 10.16], [7.48, 8.96, 3.68], [5.15, 1.86, 2.39], [2.8, 6.15, 7.17], [6.44, 6.54, 2.4], [4.97, 1.25, 7.91], [5.43, 5.06, 4.76], [1.61, 8.57, 1.34], [8.37, 4.61, 1.5], [1.69, 2.18, 4.74], [4.04, 7.07, 2.57], [1.76, 9.69, 5.56], [9.36, 0.84, 4.38], [8.33, 3.7, 4.57], [0.32, 4.68, 3.25], [8.75, 7.15, 7.63], [9.37, 7.14, 2.42], [0.49, 4.49, 6.03], [5.55, 8.01, 10.1], [5.66, 6.58, 7.46]]}}, "density": {"method": "The volume that VASP's r²SCAN+rVV10 gave after the learned potential's quench.", "known_error": "It was 4% from the measured density (root mean square) in 45 oxide glasses and dense films.", "g_per_cm3": 3.11}, "thermal_conductivity": {"method": "Calculated by the harmonic theory of Allen and Feldman, in r²SCAN+rVV10 without spin, by our plane-wave PAW DFT code. That relaxed the cell's atoms again at its volume, to 0.003 eV/Å, and found its force constants by perturbation theory, at 500 eV and Γ. They were interpolated to 4×4×4 wavevectors, with the long-ranged forces of the Born charges. A mode's diffusivity sums its couplings to the others by the heat flux, and we gave that sum's delta function a Gaussian's standard deviation of 1.7 meV, which is four spacings of the lower half of the modes. The modes have Bose–Einstein statistics, and the structure is frozen at every temperature. Anharmonicity, the long free paths of sound waves, any electrons' heat and a film's interfaces are left out.", "known_error": "It usually reads low, and it failed its check on films. For about 55 bulk oxide glasses at room temperature, it gave a median 0.8 of the measured value, and 0.65 to 1.1 for eight in ten. About a quarter of those were measured as diffusivities, which we multiplied by our own heat capacities. For 19 oxide and nitride films the median was 0.8 too, but that range was 0.5 to 1.6, and it predicted the changes between one laboratory's films no better than assuming none. In–Zn and In–Ga–Zn oxides read 0.45 to 0.75, and no oxide of Hf or Zr could be checked. Other temperatures are nearly unchecked, and the cold values can be much lower still, as Si₃N₄'s was at 100 K.", "cautions": ["Some of these results are doubtful; see the notes after them."], "at_300_k_w_per_m_k": 1.3, "along_x_y_and_z_at_300_k_w_per_m_k": [1.35, 1.29, 1.26], "by_temperature_w_per_m_k": {"100 K": 0.487, "150 K": 0.78, "200 K": 1.01, "250 K": 1.17, "300 K": 1.3, "400 K": 1.48, "500 K": 1.58, "600 K": 1.65}, "notes_on_the_results": {"cautions": ["In this cell, halving or doubling the Gaussian changes the value at 100 K by 15%."]}}, "dielectric_response": {"method": "Perturbation theory in r²SCAN+rVV10 by our DFT code, on a shifted 2×2×2 mesh, with the ions' part from the harmonic modes at Γ. One soft mode can dominate that part in a cell.", "known_error": "These weren't themselves checked against measurements. In 356 oxide cells both constants were a median 2% above those of a method in VASP, whose static constant erred by about 25% against measured oxides. That one was 1.6 to 1.8 times too high for five of nine films with much La or Zr, and only 0.4 to 0.6 of the four highest measured constants, those of Nb₂O₅, SrTa₂O₆, LaLuO₃ and a bismuth borate.", "electronic_dielectric_constant": 3.46, "static_dielectric_constant": 8.8, "mean_born_charges_e": {"Al": 2.81, "N": -2.3, "O": -1.97, "Si": 3.26}}, "run_times": ["r²SCAN+rVV10 relaxation, perturbation theory with a field and Allen–Feldman sums in our DFT code (100 atoms): 260 s on 16 vCPUs (AMD EPYC)."]}